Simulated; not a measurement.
{"material": "HfO2 with N on 9.38% of the anion sites and compensating vacancies on 4.69% of the O sites, stress-free", "wanted": "its permittivity, stiffness and piezoelectric constants", "series": ["HfO2 with 2n N on anion sites and n anion vacancies, in a cell of 32 formula units, stress-free: the number n changes", "Fluorite oxides with 6 N on anion sites and 3 anion vacancies, in a cell of 32 formula units, stress-free: the host changes"], "method": "Plane-wave PAW DFT in our DFT code, at 0 K, in a neutral periodic cell of 32 formula units, Hf32O55N6, with a smooth cutoff centred at 570 eV (510 in HSE06). Structures were searched with the learned potential PET-MAD, and relaxed on the forces of r²SCAN+rVV10. Vacancies and guest anions are on the lowest sites that a search of each stress-free phase found. The search for the tetragonal phase leans against forms in which Hf and Zr lose their eighth bond, so such a form can lie lower. The cell's edges are relaxed and its angles held, but for the monoclinic one. Values in r²SCAN, PBEsol, LDA and HSE06 are each relaxed again in that functional, on its own lattice. Gaps are between the last filled and the first empty level on four k-points that include Γ, after a search for lower electronic states. Optical permittivities and Born charges are by perturbation theory, on k-points that our DFT code refines. The ions' harmonic response, the stiffness and the Berry phases are by finite differences on the k-point (¼, ¼, ¼), and in HSE06 on those four points.", "definitions": "Permittivities are relative and at fixed strain, stiffnesses are at fixed field, and piezoelectric constants are the proper ones. All are those of one domain, with no part from moving walls, hopping defects or a change of phase. Axes 1, 2 and 3 are x, y and z, which lie along or near each cell's a, b and c. In the polar phase a is the long axis, and c points along the polarisation as counted from the fluorite structure. The tetragonal phase has a cell like the fluorite's, and its fourfold axis is that of its largest shift, which is usually a. d33f is along c, with the plane across it clamped. A mean is a third of the trace. The effective polar frequency is that at which one vibration with all the Born charges' strength would give the ions' part of the permittivity. The shifts are means along axis 3, for a field or a strain along it, and linearity is tested only there. Coordinations are Hoppe's effective ones.", "known_errors": ["Mean errors of r²SCAN+rVV10 against measurements at room temperature, with marks that were set beforehand: monoclinic and polar fluorites' static permittivity, 17% on 4 values (mark 25%); bulk yttria-stabilised zirconia's static permittivity, 21% on 4 values (mark 20%) and 44% on 1 change with doping, which misses; doped tetragonal and cubic films' static permittivity, 41% on 6 values (mark 25%), which misses; yttria-stabilised zirconia's optical permittivity, 9% on 1 value (mark 10%).", "For HfO2 and its alloys alone, the sizes were off by these amounts: static permittivity −31 to +145% (8 values).", "For ZrO2 and its alloys alone, the sizes were off by these amounts: static permittivity −11 to +27% (6 values); optical permittivity +9% (1 value).", "Laboratories differ by up to about half on these permittivities. Stiffnesses, piezoelectric constants, strained films and uncompensated vacancies weren't checked against measurements.", "Against denser k-meshes, in one or two doped cells, the semilocal permittivities, stiffnesses and e33 moved by 0.2% at most, and the shears' e by under 2%, but the one k-point splits tetragonal HfO2's two equal principal values by up to 6%.", "In 16 polar cells VASP, along our DFT code's patterns of shifts, differed on average by 2.9% in the ions' part of ε33, 3.7% in e33 and 0.6% in C33.", "In 3 doped hafnias, the standard deviation between two or three quasi-random arrangements was 0 to 2% in the monoclinic phase's mean static permittivity, 1 to 5% in the polar one's, 18 to 39% in the tetragonal one's and 7 to 43% in e33.", "In 5 doped zirconias, the standard deviation between two or three quasi-random arrangements was 0 to 1% in the monoclinic phase's mean static permittivity, 1 to 10% in the polar one's, 2 to 7% in the tetragonal one's and 3 to 32% in e33."], "doubts": ["Some of these results are doubtful; see the notes after them."], "phases": {"polar orthorhombic (Pca2₁)": {"mean_static_permittivity": {"r²SCAN+rVV10": 23.5, "r²SCAN": 24.0, "PBEsol": 24.8, "LDA": 24.1, "HSE06": 23.3}, "static_permittivity_11_22_33": {"r²SCAN+rVV10": [20.4, 22.7, 27.6], "r²SCAN": [20.9, 23.3, 27.8], "PBEsol": [21.6, 24.4, 28.4], "LDA": [20.7, 23.4, 28.2], "HSE06": [20.1, 22.3, 27.4]}, "mean_optical_permittivity": {"r²SCAN+rVV10": 4.97, "r²SCAN": 4.94, "PBEsol": 5.4, "LDA": 5.43, "HSE06": 4.63}, "e33_C_per_m2": {"r²SCAN+rVV10": -0.19, "r²SCAN": -0.21, "PBEsol": -0.23, "LDA": -0.16, "HSE06": -0.22}, "e31_C_per_m2": {"r²SCAN+rVV10": -0.65, "r²SCAN": -1.09, "PBEsol": -0.69, "LDA": -0.08, "HSE06": -1.07}, "e32_C_per_m2": {"r²SCAN+rVV10": -0.87, "r²SCAN": -0.93, "PBEsol": -0.85, "LDA": -0.75, "HSE06": -0.89}, "e15_C_per_m2": {"r²SCAN+rVV10": 0.03, "r²SCAN": -0.05, "PBEsol": 0.02, "LDA": 0.13, "HSE06": -0.06}, "e24_C_per_m2": {"r²SCAN+rVV10": 0.73, "r²SCAN": 0.69, "PBEsol": 0.75, "LDA": 0.84, "HSE06": 0.62}, "d33_pm_per_V": {"r²SCAN+rVV10": 0.5, "r²SCAN": 0.7, "PBEsol": 0.4, "LDA": 0.2, "HSE06": 0.6}, "d31_pm_per_V": {"r²SCAN+rVV10": -1.0, "r²SCAN": -2.5, "PBEsol": -1.2, "LDA": 0.7, "HSE06": -2.5}, "d32_pm_per_V": {"r²SCAN+rVV10": -1.9, "r²SCAN": -1.6, "PBEsol": -1.8, "LDA": -2.1, "HSE06": -1.5}, "d15_pm_per_V": {"r²SCAN+rVV10": 0.4, "r²SCAN": -0.6, "PBEsol": 0.3, "LDA": 1.7, "HSE06": -0.8}, "d24_pm_per_V": {"r²SCAN+rVV10": 9.3, "r²SCAN": 8.8, "PBEsol": 10.2, "LDA": 11.0, "HSE06": 7.8}, "d33f_pm_per_V": {"r²SCAN+rVV10": -0.4, "r²SCAN": -0.47, "PBEsol": -0.53, "LDA": -0.31, "HSE06": -0.48}, "C11_C22_C33_GPa": {"r²SCAN+rVV10": [388, 415, 442], "r²SCAN": [370, 408, 436], "PBEsol": [372, 394, 421], "LDA": [401, 418, 444], "HSE06": [363, 412, 438]}, "C23_C13_C12_GPa": {"r²SCAN+rVV10": [146, 120, 151], "r²SCAN": [142, 112, 141], "PBEsol": [142, 119, 146], "LDA": [154, 133, 163], "HSE06": [140, 105, 136]}, "C44_C55_C66_GPa": {"r²SCAN+rVV10": [79, 75, 105], "r²SCAN": [79, 71, 103], "PBEsol": [74, 71, 100], "LDA": [76, 76, 106], "HSE06": [81, 70, 102]}, "Hill_bulk_and_shear_moduli_GPa": {"r²SCAN+rVV10": [231, 103], "r²SCAN": [222, 101], "PBEsol": [222, 97], "LDA": [240, 102], "HSE06": [218, 102]}, "gap_eV": {"r²SCAN+rVV10": 3.86, "r²SCAN": 3.91, "PBEsol": 3.43, "LDA": 3.39, "HSE06": 4.84}, "lattice_constants_A": {"r²SCAN+rVV10": [5.206, 5.028, 5.086], "r²SCAN": [5.222, 5.039, 5.098], "PBEsol": [5.202, 5.027, 5.082], "LDA": [5.154, 4.987, 5.041], "HSE06": [5.22, 5.043, 5.099]}, "what_explains_them_in_r²SCAN+rVV10": {"volume_per_cation_site_A3": 33.28, "density_g_per_cm3": 10.409, "by_element": {"Hf": {"coordination": 6.5, "bond_A": 2.131, "bader_charge_e": 2.69, "mean_born_charge_e": 5.13, "shift_against_O_pm_per_MV_per_cm": 1.0, "shift_against_O_pm_per_percent_of_strain": -0.36}, "O": {"coordination": 3.4, "bond_A": 2.129, "bader_charge_e": -1.37, "mean_born_charge_e": -2.64}, "N": {"coordination": 3.9, "bond_A": 2.14, "bader_charge_e": -1.78, "mean_born_charge_e": -3.18, "shift_against_O_pm_per_MV_per_cm": 0.48, "shift_against_O_pm_per_percent_of_strain": -0.31}}, "largest_shear_stress_that_the_held_shape_leaves_GPa": 1.1, "anions'_mean_polar_shift_A": 0.217, "vacancies'_and_guest_anions'_sites": [{"what": "N", "bonded_sites": ["Hf", "Hf", "Hf", "Hf"], "nearest_vacancy_A": 2.5}, {"what": "N", "bonded_sites": ["Hf", "Hf", "Hf", "Hf"], "nearest_vacancy_A": 2.8}, {"what": "anion vacancy", "bonded_sites": ["Hf", "Hf", "Hf"], "nearest_vacancy_A": 5.1}, {"what": "N", "bonded_sites": ["Hf", "Hf", "Hf", "Hf"], "nearest_vacancy_A": 2.5}, {"what": "N", "bonded_sites": ["Hf", "Hf", "Hf"], "nearest_vacancy_A": 2.7}, {"what": "anion vacancy", "bonded_sites": ["Hf", "Hf", "Hf"], "nearest_vacancy_A": 3.0}, {"what": "N", "bonded_sites": ["Hf", "Hf", "Hf", "Hf"], "nearest_vacancy_A": 2.5}, {"what": "N", "bonded_sites": ["Hf", "Hf", "Hf", "Hf"], "nearest_vacancy_A": 2.8}, {"what": "anion vacancy", "bonded_sites": ["Hf", "Hf", "Hf"], "nearest_vacancy_A": 3.0}], "effective_polar_frequency_per_cm": 295, "ions'_part_of_the_permittivity_33": {"linear": 22.6, "between fields of ±1 MV/cm": 22.7}, "with_the_ions_clamped": {"e33_C_per_m2": 0.51, "C33_GPa": 472}, "ions'_part_of_e33_C_per_m2": {"linear": -0.7, "between strains of ±0.5%": -0.7}}}, "tetragonal (P4₂/nmc)": {"mean_static_permittivity": {"r²SCAN+rVV10": 46.2, "r²SCAN": 34.7, "PBEsol": 51.1, "LDA": 42.3, "HSE06": 31.7}, "static_permittivity's_principal_values": {"r²SCAN+rVV10": [25.9, 44.9, 67.7], "r²SCAN": [21.9, 31.3, 50.9], "PBEsol": [22.8, 40.6, 89.8], "LDA": [26.6, 41.0, 59.5], "HSE06": [22.0, 29.0, 43.9]}, "mean_optical_permittivity": {"r²SCAN+rVV10": 5.04, "r²SCAN": 4.99, "PBEsol": 5.47, "LDA": 5.53, "HSE06": 4.68}, "gap_eV": {"r²SCAN+rVV10": 3.92, "r²SCAN": 3.94, "PBEsol": 3.48, "LDA": 3.46, "HSE06": 4.81}, "lattice_constants_A": {"r²SCAN+rVV10": [5.049, 5.063, 5.115], "r²SCAN": [5.062, 5.076, 5.133], "PBEsol": [5.047, 5.061, 5.108], "LDA": [5.004, 5.018, 5.055], "HSE06": [5.076, 5.073, 5.136]}, "share_of_Hf_and_Zr_with_eight_bonds_of_those_that_vacancies_allow": {"r²SCAN+rVV10": 0.8, "r²SCAN": 0.5, "PBEsol": 0.65, "LDA": 0.9, "HSE06": 0.5}, "no_value": {"r²SCAN+rVV10": "It's unstable against some strain, so nothing that rests on its stiffness is given."}, "what_explains_them_in_r²SCAN+rVV10": {"volume_per_cation_site_A3": 32.69, "density_g_per_cm3": 10.597, "by_element": {"Hf": {"coordination": 6.6, "bond_A": 2.144, "bader_charge_e": 2.7, "mean_born_charge_e": 5.2, "shift_against_O_pm_per_MV_per_cm": 0.91}, "N": {"coordination": 3.9, "bond_A": 2.158, "bader_charge_e": -1.81, "mean_born_charge_e": -3.23, "shift_against_O_pm_per_MV_per_cm": 0.0}, "O": {"coordination": 3.5, "bond_A": 2.144, "bader_charge_e": -1.37, "mean_born_charge_e": -2.67}}, "largest_shear_stress_that_the_held_shape_leaves_GPa": 1.0, "anions'_mean_tetragonal_shift_along_a_b_c_A": [0.01, 0.04, 0.2], "vacancies'_and_guest_anions'_sites": [{"what": "N", "bonded_sites": ["Hf", "Hf", "Hf", "Hf"], "nearest_vacancy_A": 2.6}, {"what": "anion vacancy", "bonded_sites": ["Hf", "Hf", "Hf", "Hf"], "nearest_vacancy_A": 3.2}, {"what": "N", "bonded_sites": ["Hf", "Hf", "Hf", "Hf"], "nearest_vacancy_A": 2.6}, {"what": "anion vacancy", "bonded_sites": ["Hf", "Hf", "Hf", "Hf"], "nearest_vacancy_A": 3.2}, {"what": "N", "bonded_sites": ["Hf", "Hf", "Hf", "Hf"], "nearest_vacancy_A": 2.6}, {"what": "N", "bonded_sites": ["Hf", "Hf", "Hf", "Hf"], "nearest_vacancy_A": 2.6}, {"what": "anion vacancy", "bonded_sites": ["Hf", "Hf", "Hf", "Hf"], "nearest_vacancy_A": 3.2}, {"what": "N", "bonded_sites": ["Hf", "Hf", "Hf", "Hf"], "nearest_vacancy_A": 2.6}, {"what": "N", "bonded_sites": ["Hf", "Hf", "Hf", "Hf"], "nearest_vacancy_A": 3.6}], "effective_polar_frequency_per_cm": 200, "ions'_part_of_the_permittivity_33": {"linear": 23.0, "between fields of ±1 MV/cm": 23.0}}}, "monoclinic (P2₁/c)": {"mean_static_permittivity": {"r²SCAN+rVV10": 18.2, "r²SCAN": 18.7, "PBEsol": 19.2, "LDA": 18.3, "HSE06": 18.1}, "static_permittivity's_principal_values": {"r²SCAN+rVV10": [16.1, 18.8, 19.6], "r²SCAN": [16.6, 19.2, 20.2], "PBEsol": [17.0, 19.8, 20.7], "LDA": [16.2, 18.9, 19.7], "HSE06": [16.1, 18.4, 19.6]}, "mean_optical_permittivity": {"r²SCAN+rVV10": 4.81, "r²SCAN": 4.78, "PBEsol": 5.22, "LDA": 5.25, "HSE06": 4.48}, "Hill_bulk_and_shear_moduli_GPa": {"r²SCAN+rVV10": [222, 100]}, "gap_eV": {"r²SCAN+rVV10": 3.73, "r²SCAN": 3.77, "PBEsol": 3.33, "LDA": 3.29, "HSE06": 4.68}, "lattice_constants_A": {"r²SCAN+rVV10": [5.271, 5.109, 5.151], "r²SCAN": [5.286, 5.124, 5.162], "PBEsol": [5.267, 5.109, 5.152], "LDA": [5.22, 5.066, 5.113], "HSE06": [5.286, 5.132, 5.16]}, "what_explains_them_in_r²SCAN+rVV10": {"angles_deg": [90.0, 90.0, 98.7], "volume_per_cation_site_A3": 34.28, "density_g_per_cm3": 10.105, "by_element": {"Hf": {"coordination": 6.5, "bond_A": 2.126, "bader_charge_e": 2.68, "mean_born_charge_e": 5.04, "shift_against_O_pm_per_MV_per_cm": 0.54}, "O": {"coordination": 3.4, "bond_A": 2.127, "bader_charge_e": -1.37, "mean_born_charge_e": -2.6}, "N": {"coordination": 3.8, "bond_A": 2.132, "bader_charge_e": -1.77, "mean_born_charge_e": -3.08, "shift_against_O_pm_per_MV_per_cm": 0.06}}, "largest_shear_stress_that_the_held_shape_leaves_GPa": 1.5, "vacancies'_and_guest_anions'_sites": [{"what": "anion vacancy", "bonded_sites": ["Hf", "Hf", "Hf"], "nearest_vacancy_A": 2.8}, {"what": "N", "bonded_sites": ["Hf", "Hf", "Hf", "Hf"], "nearest_vacancy_A": 2.5}, {"what": "N", "bonded_sites": ["Hf", "Hf", "Hf", "Hf"], "nearest_vacancy_A": 4.0}, {"what": "N", "bonded_sites": ["Hf", "Hf", "Hf", "Hf"], "nearest_vacancy_A": 2.5}, {"what": "N", "bonded_sites": ["Hf", "Hf", "Hf", "Hf"], "nearest_vacancy_A": 2.5}, {"what": "N", "bonded_sites": ["Hf", "Hf", "Hf"], "nearest_vacancy_A": 2.8}, {"what": "anion vacancy", "bonded_sites": ["Hf", "Hf", "Hf"], "nearest_vacancy_A": 2.8}, {"what": "N", "bonded_sites": ["Hf", "Hf", "Hf", "Hf"], "nearest_vacancy_A": 4.0}, {"what": "anion vacancy", "bonded_sites": ["Hf", "Hf", "Hf"], "nearest_vacancy_A": 5.6}], "effective_polar_frequency_per_cm": 341, "ions'_part_of_the_permittivity_33": {"linear": 14.2, "between fields of ±1 MV/cm": 14.3}}}}, "changes": {"from": "HfO2, stress-free", "the polar phase's mean static permittivity": {"r²SCAN+rVV10": 2.6, "r²SCAN": 2.4, "PBEsol": 2.5, "LDA": 3.0, "HSE06": 2.5, "methods_agree_on_the_sign": "yes"}, "the polar phase's e33, in C/m²": {"r²SCAN+rVV10": 1.21, "r²SCAN": 1.06, "PBEsol": 1.11, "LDA": 1.31, "HSE06": 1.08, "methods_agree_on_the_sign": "yes"}, "the polar phase's d33 with its plane clamped, in pm/V": {"r²SCAN+rVV10": 3.02, "r²SCAN": 2.63, "PBEsol": 2.89, "LDA": 3.33, "HSE06": 2.63, "methods_agree_on_the_sign": "yes"}, "the tetragonal phase's mean static permittivity": {"r²SCAN+rVV10": -33.4, "r²SCAN": -87.4, "PBEsol": -34.3, "LDA": -13.9, "HSE06": -49.6, "methods_agree_on_the_sign": "yes"}, "the monoclinic phase's mean static permittivity": {"r²SCAN+rVV10": 0.9, "r²SCAN": 1.1, "PBEsol": 1.0, "LDA": 0.8, "HSE06": 1.1, "methods_agree_on_the_sign": "yes"}}, "r²SCAN+rVV10_structure_of_the_polar_phase": {"cell_A": [[10.412, 0.0, 0.0], [0.0, 10.056, 0.0], [0.0, 0.0, 10.172]], "fractional_positions": {"Hf": "0.9843 0.9940 0.0035; 0.9762 0.9891 0.5053; 0.0111 0.7551 0.7527; 0.0174 0.7592 0.2510; 0.9882 0.4952 0.0039; 0.9842 0.4947 0.4909; 0.0226 0.2549 0.7548; 0.0163 0.2570 0.2508; 0.7503 0.9801 0.7645; 0.7633 0.9902 0.2563; 0.7354 0.7667 0.0200; 0.7289 0.7593 0.5039; 0.7802 0.4787 0.7356; 0.7574 0.4868 0.2401; 0.7456 0.2556 0.9909; 0.7366 0.2493 0.4948; 0.5019 0.9746 0.9861; 0.4826 0.9975 0.5006; 0.4887 0.7658 0.7439; 0.5168 0.7623 0.2478; 0.4873 0.4811 0.0042; 0.4850 0.5007 0.5004; 0.5244 0.2751 0.7499; 0.5101 0.2687 0.2630; 0.2439 0.9889 0.7407; 0.2713 0.9952 0.2432; 0.2404 0.7630 0.9946; 0.2306 0.7583 0.4953; 0.2728 0.4866 0.7561; 0.2654 0.4954 0.2486; 0.2444 0.2612 0.0045; 0.2365 0.2596 0.5028", "O": "0.8667 0.8583 0.8856; 0.8726 0.8519 0.6339; 0.8647 0.8549 0.3813; 0.8891 0.8633 0.1329; 0.9128 0.5991 0.8276; 0.8210 0.5910 0.5713; 0.9317 0.5910 0.3173; 0.8201 0.5888 0.0725; 0.8747 0.3546 0.8701; 0.8909 0.3534 0.6224; 0.8602 0.3587 0.3707; 0.8926 0.3587 0.1223; 0.9137 0.1007 0.8348; 0.8145 0.0902 0.5849; 0.9274 0.0996 0.3389; 0.8211 0.0999 0.0876; 0.6215 0.9005 0.6243; 0.6134 0.8905 0.3813; 0.5787 0.6511 0.5941; 0.6807 0.6541 0.3315; 0.5793 0.6438 0.0865; 0.6336 0.4133 0.8623; 0.6414 0.3884 0.6193; 0.6122 0.3966 0.3765; 0.5695 0.1610 0.5766; 0.6728 0.1541 0.3261; 0.3700 0.8635 0.6102; 0.3625 0.8611 0.3679; 0.3833 0.8493 0.1199; 0.4360 0.5967 0.8324; 0.3229 0.6021 0.5811; 0.4285 0.5972 0.3293; 0.3205 0.5917 0.0727; 0.3898 0.3668 0.6216; 0.3631 0.3626 0.3793; 0.3804 0.3595 0.1352; 0.3292 0.1082 0.5988; 0.4286 0.0975 0.3317; 0.3565 0.1036 0.0751; 0.1058 0.8927 0.8718; 0.1225 0.8873 0.6219; 0.1126 0.8973 0.3736; 0.1397 0.8973 0.1201; 0.1789 0.6567 0.8216; 0.0662 0.6561 0.5719; 0.1796 0.6586 0.3238; 0.0701 0.6634 0.0721; 0.1192 0.3946 0.8762; 0.1393 0.3901 0.6274; 0.1148 0.3914 0.3755; 0.1355 0.3966 0.1256; 0.1807 0.1518 0.8359; 0.0749 0.1481 0.5847; 0.1842 0.1578 0.3273; 0.0787 0.1537 0.0820", "N": "0.6234 0.8373 0.8685; 0.6321 0.9040 0.1278; 0.6299 0.3558 0.1177; 0.6190 0.1253 0.8710; 0.3636 0.8883 0.8644; 0.3782 0.3445 0.8753"}}, "notes_on_the_results": {"doubts": ["In HSE06 the polar cell lies 25% of the way from the pure phase to the tetragonal phase, so its piezoelectric constants can be far from an undistorted one's.", "In r²SCAN, PBEsol and HSE06 the tetragonal cell has distorted with the cell's own period, and only 50 to 65% of the Hf and Zr that could have eight bonds keep them. That can halve its permittivity. The other methods are in a less distorted form.", "In r²SCAN+rVV10 the tetragonal cell would deform if it were wholly free, so its permittivity is only that of a held cell. The other methods weren't tested for that.", "The methods disagree widely on the tetragonal phase's mean static permittivity: from 31.7 to 51.1.", "The tetragonal phase's atoms moved further after its cell was relaxed, which leaves a stress of 1.2 GPa in r²SCAN and 0.7 GPa in PBEsol."]}, "run_times": ["one phase's search with PET-MAD, and its r²SCAN+rVV10 relaxations in our DFT code, 6 runs (93 atoms): 1,456 to 10,399 s each on 8 vCPUs (AMD EPYC).", "r²SCAN+rVV10 relaxations and responses to fields and strains, for 3 phases, in our DFT code (93 atoms): 4,798 s on 16 vCPUs (AMD EPYC).", "the phases relaxed again in r²SCAN, in our DFT code, with steps from PET-MAD (93 atoms): 263 s on 8 vCPUs (AMD EPYC).", "r²SCAN relaxations and responses to fields and strains, for 3 phases, in our DFT code (93 atoms): 2,653 s on 16 vCPUs (AMD EPYC).", "the phases relaxed again in PBEsol, in our DFT code, with steps from PET-MAD (93 atoms): 138 s on 8 vCPUs (AMD EPYC).", "PBEsol relaxations and responses to fields and strains, for 3 phases, in our DFT code (93 atoms): 1,730 s on 16 vCPUs (AMD EPYC).", "the phases relaxed again in LDA, in our DFT code, with steps from PET-MAD (93 atoms): 200 s on 8 vCPUs (AMD EPYC).", "LDA relaxations and responses to fields and strains, for 3 phases, in our DFT code (93 atoms): 1,950 s on 16 vCPUs (AMD EPYC).", "HSE06 relaxations and responses to fields and strains, for 3 phases, in our DFT code (93 atoms): 526 s on one H200."]}